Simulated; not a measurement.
{"film": "amorphous Ga–Zn oxide (Ga:Zn = 2:1)", "defect": "one added H", "method": "Plane-wave PAW DFT in VASP 6.6.1, with the potentials In_d, Ga_d_GW, Zn, O and H, at 450 eV, in a periodic amorphous cell of about 72 metal atoms, made self-consistent at the one k-point (¼, ¼, ¼). Each run begins with a rough one in PBEsol, which in a charged cell gives a BRMIX warning, as it starts from neutral atoms. Every run is a single point at a structure that r²SCAN relaxed in our DFT code, in a cell that a learned potential had quenched. A defect's structure is a minimum from a search about one site. It needn't be the lowest there, nor its charge the stable one. The cell has one defect for about 100 O, and a uniform background cancels any charge. Its O are matched to the perfect film's by the least movement, which also names any vacant site, and a distance from the defect is from the nearest of that site and its H. r²SCAN and LAK are meta-GGAs, and HSE06 is a screened hybrid. A shift is a core electron's binding energy, as XPS sees it, less its element's mean in the perfect cell. An initial-state shift has no hole, and is that of the depth of r²SCAN's 1s level, for the metals too. A shift with the hole comes from the cost in total energy of taking an electron from one atom's O 1s, In 3d, Ga 2p or Zn 2p shell and out of the cell, while the valence electrons relax, without spin, and the atoms and the other core electrons are held. That cost less the 1s level's depth is set against its mean over eight O, or two atoms of that metal, drawn at random from the perfect cell, and the difference is added to the initial-state shift. A defect's cell is aligned with the perfect one on the levels of the half of the atoms that lie furthest from the defect. The atoms described are any hydroxyl's O, the nearest metal to any H on metal and, where electrons are trapped, the nearby metal or pair of metals whose spheres gain most s electrons in r²SCAN. Beside an H, those must also match the metals that hold the electrons in our DFT code. If that leaves no O or no metal, the most changed one is added, which is that within 4 Å whose 1s level the defect moves most, up or down. In, Ga and Zn count as bonded to O within 2.65, 2.35 and 2.5 Å, and to H within 2.45, 2.2 and 2.25, and H to O within 1.3.", "film's_making": "The film is modelled by 8 cubic, periodic and stoichiometric cells of 168 atoms, with no surface and no hydrogen of their own. A learned potential cooled each from a melt, at 10 K/ps from 1,900 to 700 K, at no pressure. r²SCAN relaxed the cells to zero pressure, though a cube keeps a shear stress of about 1 GPa, and aged them: it put a vacancy (neutral, and +2) or a proton at each O, or a hydride beside each metal atom, relaxed, undid that and relaxed again, and kept any form that was over 0.04 eV lower with no O–O or metal–metal bond. A wider search can still find lower ones. A sputtered or ALD film isn't made so, and its structure may differ.", "known_errors": "An initial-state shift can have the wrong sign beside a defect: in our first 450 or so defects, r²SCAN's hole added 0.4 to 1.0 eV at a hydroxyl, and took 0.3 to 1.0 eV from a metal with trapped electrons, 0.2 ± 0.1 from a hydride's metal and 0.1 ± 0.2 from an O beside a vacancy. Beside a charged defect that was alone, with no free carriers, the shifts would be roughly 0.2 eV higher for each positive charge and lower for each negative one, which can be 100% of them, and that isn't added. The few drawn atoms leave the zero of the shifts with a hole unsure by about 0.04 eV, or 8% of a shift of 0.5 eV. In five defects' cells, a cutoff of 600 eV or four k-points moved r²SCAN's shifts by at most 0.01 eV, or 2% of their mean size. Between gases, such shifts were within about 5% of those of PySCF with all electrons, though each metal had only two or three gases. No larger cell was tried, and no second code has repeated a film.", "lab_check": "Against hydroxyls' measured O 1s shifts in eight crystalline hydroxides and oxyhydroxides, r²SCAN's were 14% (0.16 eV) off on average, mostly too small, which passes our bar of 25%. LAK's and HSE06's were 12% off. In amorphous InGaZnO₄, ZnGa₂O₄ and ZnAl₂O₄, seven separations of O 1s from a metal's line, less the same in that metal's own oxide, were 92% (0.23 eV) off in r²SCAN, which misses that bar, though the sources themselves scatter by 0.1 to 0.3 eV. The shifts of metal–metal bonds in GaSe and InSe had the right sign and were 33% too small, but are too few for a test. No shift at a vacancy or a hydride was checked.", "series": "XPS shifts: added H atoms in amorphous Ga–Zn oxide (Ga:Zn = 2:1)", "cell": {"name": "cell 4, site 161", "atoms_with_no_defect": "Ga48 Zn24 O96", "side_Å": 12.8, "film's_density_g/cm³": 5.08}, "charge": "−1", "hydrogen_is": "H on metal", "atoms_within_4_Å_of_the_defect_or_described_below,_by_their_numbers_in_this_cell,_xyz_in_Å": "H 168: 0.00 0.00 0.00; Zn 66: 0.83 -1.35 -0.51; Ga 42: -1.69 0.01 -0.04; O 161: -1.86 1.38 1.17; O 145: -1.86 -1.81 0.28; O 132: 1.39 1.19 -1.87; O 74: -0.40 -1.00 -2.44; O 121: 1.20 1.64 2.34; O 149: 1.12 -2.71 1.08; Ga 6: 0.14 0.64 -3.10; O 80: -0.83 2.94 -0.87; O 111: -2.77 0.42 -1.53; O 95: 2.60 -1.38 -1.26; Ga 30: -0.68 1.85 2.65; Ga 21: 0.91 2.89 -1.45; O 72: 0.25 -3.37 -1.27; Zn 56: -2.24 2.25 -2.06; O 86: -1.40 0.29 3.53; Ga 25: -1.63 -3.39 -0.86; Ga 45: -2.18 -2.72 1.90; Zn 55: 2.06 3.11 1.42", "about_this_form": ["This form came from a search for H on metal, which usually isn't the lowest at this charge: in r²SCAN a hydroxyl beside a metal–metal bond is often lower.", "The film doesn't go back once this defect is undone, so its changes include a lasting rearrangement."], "atoms": [{"line": "O 1s of atom 95", "is": "the most changed O within 4 Å", "neighbours_(and_how_many_O_each_metal_has)": "Zn at 1.90 Å (4 O), Zn at 1.92 Å (4 O), Zn at 2.02 Å (5 O), Zn at 2.16 Å (5 O)", "from_the_defect_Å": 3.2, "in_the_perfect_film": "Ga at 1.92 Å (4 O), Zn at 1.94 Å (4 O), Zn at 2.00 Å (4 O), Zn at 2.16 Å (4 O)", "moved_from_there_Å": 0.63, "initial-state_shift_in_r²SCAN_eV": -0.35, "of_which_the_change_from_the_perfect_film_eV": -0.72, "shift_with_the_hole_eV": {"r²SCAN": -0.57, "LAK": -0.62, "HSE06": -0.62}}, {"line": "Zn 2p of atom 66", "is": "the nearest metal to an H on metal", "neighbours": "O at 1.92, 2.12, 2.23 and 2.32 Å; H at 1.66 Å; nearest metal Ga at 2.90 Å", "from_the_defect_Å": 1.66, "in_the_perfect_film": "O at 1.98, 2.00, 2.02 and 2.13 Å; nearest metal Ga at 3.06 Å", "moved_from_there_Å": 1.89, "initial-state_shift_in_r²SCAN_eV": 0.57, "of_which_the_change_from_the_perfect_film_eV": 0.15, "shift_with_the_hole_eV": {"r²SCAN": 0.44, "LAK": 0.47, "HSE06": 0.44}}], "other_atoms_within_4_Å": {"columns": "the atom (and its neighbours), its distance from the defect in Å, its initial-state shift in r²SCAN, and the change in that from the perfect film, in eV", "rows": ["Ga 42 (3 O and 1 H, was 4 O) 1.69 0.44 0.21", "O 161 (Ga3Zn, was Ga2Zn) 2.60 -0.39 -0.16", "O 145 (Ga3) 2.60 0.21 0.22", "O 132 (Ga2Zn) 2.62 -0.41 -0.38", "O 74 (Ga2Zn2, was Ga3) 2.67 0.13 -0.41", "O 121 (Ga2Zn, was Ga2Zn2) 3.10 0.08 -0.42", "O 149 (Ga2Zn, was Ga2) 3.13 0.04 0.70", "Ga 6 (4 O) 3.16 -0.15 -0.48", "O 80 (Ga2Zn) 3.18 -0.19 -0.08", "O 111 (Ga2Zn) 3.19 0.26 0.14", "Ga 30 (5 O) 3.30 -0.09 -0.13", "Ga 21 (4 O) 3.36 0.02 0.00", "O 72 (Ga2Zn2, was Ga2Zn) 3.61 0.66 0.53", "Zn 56 (4 O) 3.79 -0.51 0.09", "O 86 (Ga3) 3.81 0.33 -0.04", "Ga 25 (5 O) 3.86 0.45 0.35", "Ga 45 (4 O) 3.97 0.25 0.12", "Zn 55 (4 O) 3.99 -0.04 -0.10"]}, "initial-state_shifts_in_r²SCAN_of_the_cell's_96_O": {"mean_change_from_the_perfect_film_of_the_11_within_4_Å_eV": -0.06, "greatest_eV": {"here": 0.81, "at_the_same_sites_in_the_perfect_film": 1.01}, "number_over_+0.8_eV": {"here": 1, "at_the_same_sites_in_the_perfect_film": 1}}, "rough_addition_to_the_shifts_beside_the_defect_if_it_were_alone,_with_no_background_or_free_carriers,_as_a_point_charge_in_the_film's_calculated_static_permittivity_eV": -0.25, "mean_seconds_for_one_hole_on_16_vCPUs,_with_the_last_two_starting_from_r²SCAN's_orbitals": {"the start in PBEsol": 283, "r²SCAN": 340, "LAK": 384, "HSE06": 3240}, "run_times": ["r²SCAN ground state, with core levels and field gradients, in VASP, 2 runs (168 to 169 atoms): 762 to 1,078 s each on 16 vCPUs (AMD EPYC).", "single points with a core hole in r²SCAN, then LAK, then HSE06, in VASP, 2 runs (169 atoms): 3,738 to 4,758 s each on 16 vCPUs (AMD EPYC, Intel Xeon).", "LAK ground state, with core levels and field gradients, in VASP (169 atoms): 427 s on 16 vCPUs (AMD EPYC).", "HSE06 ground state, with core levels and field gradients, in VASP (169 atoms): 3,247 s on 16 vCPUs (Intel Xeon)."]}